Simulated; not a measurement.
{"formula": "TcO2", "space_group": "P2_1/c", "property": "Raman spectrum", "method": {"name": "harmonic modes at Γ, from force constants by displacements in r²SCAN", "program": "The DFT code, with our own scripts for the modes and their symmetries", "known_error": "In our tests on 11 magnets with a gap, ten of them with a U, half of 62 measured Raman lines were met within 1.2%, and nine in ten within 3.8%."}, "notes": ["Only a few kinds of bond are examined in naming a mode's motion, so it may also stretch others.", "Scattering by magnons is left out.", "The remaining notes are on the crystal's structure and ground state.", "r²SCAN can choose the wrong magnetic order, or give one to a crystal that really has none."], "caution": "The crystal's structure or ground state is in some doubt; see the notes after the results.", "values": {"lines_allowed_by_symmetry": 18, "strongest_line_cm-1": null, "strongest_line_percent_of_area": null, "strongest_line_efficiency_1e-9_per_cm_per_sr": null, "total_efficiency_1e-9_per_cm_per_sr": null, "lines": [{"frequency_cm-1": 114, "symmetry": "Ag", "kinetic_energy_and_motion": "O 99%"}, {"frequency_cm-1": 166, "symmetry": "Bg", "kinetic_energy_and_motion": "Tc 91%"}, {"frequency_cm-1": 188, "symmetry": "Ag", "kinetic_energy_and_motion": "Tc 86%"}, {"frequency_cm-1": 211, "symmetry": "Ag", "kinetic_energy_and_motion": "Tc 97%"}, {"frequency_cm-1": 212, "symmetry": "Bg", "kinetic_energy_and_motion": "Tc 91%"}, {"frequency_cm-1": 318, "symmetry": "Bg", "kinetic_energy_and_motion": "Tc 61%, O 39%"}, {"frequency_cm-1": 323, "symmetry": "Ag", "kinetic_energy_and_motion": "Tc 82%, O 18%"}, {"frequency_cm-1": 335, "symmetry": "Bg", "kinetic_energy_and_motion": "O 56%, Tc 44%"}, {"frequency_cm-1": 338, "symmetry": "Ag", "kinetic_energy_and_motion": "O 78%, Tc 22%"}, {"frequency_cm-1": 393, "symmetry": "Bg", "kinetic_energy_and_motion": "O 100%"}, {"frequency_cm-1": 500, "symmetry": "Bg", "kinetic_energy_and_motion": "O 97%; stretches Tc–O"}, {"frequency_cm-1": 504, "symmetry": "Ag", "kinetic_energy_and_motion": "O 97%; stretches Tc–O"}, {"frequency_cm-1": 523, "symmetry": "Bg", "kinetic_energy_and_motion": "O 96%"}, {"frequency_cm-1": 527, "symmetry": "Ag", "kinetic_energy_and_motion": "O 96%"}, {"frequency_cm-1": 616, "symmetry": "Ag", "kinetic_energy_and_motion": "O 97%; stretches Tc–O"}, {"frequency_cm-1": 620, "symmetry": "Bg", "kinetic_energy_and_motion": "O 95%; stretches Tc–O"}, {"frequency_cm-1": 727, "symmetry": "Ag", "kinetic_energy_and_motion": "O 98%; stretches Tc–O"}, {"frequency_cm-1": 776, "symmetry": "Bg", "kinetic_energy_and_motion": "O 100%; stretches Tc–O"}], "optical_modes_by_where_symmetry_allows_them": {"Raman": "9Ag + 9Bg", "infrared": "8Au + 7Bu"}}, "structure": {"cell": {"a": 5.508, "b": 4.804, "c": 5.533, "beta": 117.84}, "sites": [["Tc", "4e", 0.2375, 0.0079, 0.2208], ["O", "4e", 0.1139, 0.7015, 0.3791], ["O", "4e", 0.3938, 0.1839, 0.5944]], "relaxed_in": "r²SCAN", "starting_structure": "a calculated one from the Materials Project"}, "ground_state": {"method": "r²SCAN", "program": "dft", "energy_above_hull_meV_per_atom": 0, "magnetic_order": "antiferromagnetic"}, "notes_on_the_results": {"notes": ["The lines' areas aren't calculated. The DFT code gives a magnet's only in a GGA, and in PBEsol without a U this one has no gap, or almost none.", "A separate calculation of its harmonic spectrum, by frozen waves, found no imaginary mode at its own wavevectors.", "The remaining notes are on the crystal's structure and ground state.", "Without a U, the gap in r²SCAN of a compound with moments on an open d shell can be several times too narrow."]}, "run_times": {"this_property": ["r²SCAN finite-difference Γ-point phonons with their ground state (24 atoms, 150 k-points, spin-polarised): 9.7 min on 16 vCPUs (AMD EPYC).", "PBEsol single point (24 atoms, 32 k-points, spin-polarised): 20 s on 4 vCPUs (Intel Xeon).", "Together these used 2.6 vCPU-hours."]}}